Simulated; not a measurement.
{"formula": "SrMgPt2Zn2", "space_group": "P-3m1", "property": "plasma frequency and Fermi velocity", "method": {"name": "r²SCAN", "program": "The DFT code and BoltzTraP2 26.3.1", "known_error": "In our tests on 28 metals, its plasma frequencies missed the measured ones by 13% in the median and were mostly too high, most of all in the magnets Fe and FeSn, at 1.7 and 2.6 times the measured."}, "notes": ["BoltzTraP2 interpolated the bands from 523 irreducible k-points. The sums over the Fermi surface are at 300 K, without spin–orbit coupling. The plasma frequency is Drude's, unscreened. All electrons are taken to have one mean free path λ, which isn't calculated. Correlations that make electrons heavier are left out."], "values": {"plasma_frequency_eV": 5.1, "rms_fermi_velocity_1e5_m_per_s": 7.58, "resistivity_times_mean_free_path_1e-16_ohm_m2": 15.3, "lowest_plasma_frequency_eV": 3.72, "highest_plasma_frequency_eV": 5.67, "resistivity_times_mean_free_path_along_best_axis_1e-16_ohm_m2": 12.6, "resistivity_times_mean_free_path_along_worst_axis_1e-16_ohm_m2": 26.8}, "structure": {"cell": {"a": 4.371, "c": 7.2}, "sites": [["Sr", "1a", 0, 0, 0], ["Mg", "1b", 0, 0, 0.5], ["Pt", "2d", "1/3", "2/3", 0.3072], ["Zn", "2d", "1/3", "2/3", 0.6815]], "relaxed_in": "r²SCAN", "starting_structure": "a calculated one from the Alexandria database"}, "ground_state": {"method": "r²SCAN", "program": "dft", "energy_above_hull_meV_per_atom": 0, "magnetic_order": "none"}, "notes_on_the_results": {"notes": ["The plasma frequency is 5.67 eV in the ab plane and 3.72 along c, with a root mean square of 5.10. On their own k-mesh, these sums have 0.34 states per eV and atom at the Fermi level.", "The resistivity times λ is 12.6 × 10⁻¹⁶ Ω m² in the ab plane and 26.8 along c, with a harmonic mean of 15.3."]}, "run_times": {"this_property": ["r²SCAN single point with band energies, 2 runs (6 atoms, 450 k-points): 13 s (bands at 82 k-points) and 20 s (bands at 211 k-points) on 4 vCPUs (AMD EPYC).", "r²SCAN single point with band energies, 3 runs (6 atoms, 450 k-points): from 10 s (bands at 523 k-points) to 13 s (bands at 320 k-points) on 16 vCPUs (AMD EPYC), summing to 34 s.", "BoltzTraP2, band interpolation and Boltzmann transport, 3 runs (6 atoms, 4 bands): from 10 s (211 irreducible k-points) to 13 s (523 irreducible k-points) on 4 vCPUs (Intel Xeon), summing to 35 s.", "Together these used 14 vCPU-minutes."]}}